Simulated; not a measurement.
{"formula": "SrPd2Ge", "space_group": "Pmmn", "property": "relaxed structure and formation energy", "method": {"name": "r²SCAN", "program": "dft", "known_error": "On alloys and other crystals with few anions or none in our tests, it missed measured formation enthalpies by 0.05 eV per atom and volumes by 1.5% on average. Its competing phases and elements may have used any of our builds. Put on one zero, their energies agreed within 0.13 meV per atom in nine of ten, but about one magnetic run in fifty ended in another state."}, "notes": ["A learned potential took the relaxation's first steps, and DFT finished it. No distortion of lower symmetry was looked for, except any that an order of spins or orbitals brings, so the crystal may be unstable against one.", "The hull is built from a list of measured and predicted phases of these elements, in the same method. Most of those were relaxed by a learned potential and then loosely by DFT, which in a few left the potential's cell as it was.", "In our tests the cohesive energies of 22 transition metals missed by 0.4 eV per atom on average, and a compound carries its elements' errors in proportion.", "The states at the Fermi level are averaged over about 0.1 eV.", "The formation energy is relative to fcc Sr (ferromagnetic in r²SCAN, unlike the real metal; the moments lower that metal by about 8 meV per Sr atom), fcc Pd (ferromagnetic in r²SCAN, unlike the real metal; the moments lower that metal by about 10 meV per Pd atom) and diamond Ge."], "values": {"formation_energy_eV_per_atom": -0.716, "energy_above_hull_meV_per_atom": 18, "cohesive_energy_eV_per_atom": 4.18, "band_gap_eV": 0.0, "states_at_fermi_level_per_eV_per_atom": 0.41, "unenhanced_sommerfeld_coefficient_mJ_per_K2_per_mol_of_atoms": 0.97, "density_g_per_cm3": 7.09, "volume_Å3_per_atom": 21.86, "magnetic_order": "none", "dimensions_of_bonding": 3, "is_polar": false, "nearest_neighbours_Å": {"Pd–Ge": 2.56, "Sr–Pd": 3.15}, "neighbours": {"Sr": "8 Pd (2 at 3.15, 2 at 3.23 and 4 at 3.32 Å) and 6 Ge (2 at 3.56, 2 at 3.68 and 2 at 3.73 Å)", "Pd": "3 Ge (1 at 2.56 and 2 at 2.57 Å), 3 Pd (1 at 2.72 and 2 at 2.75 Å) and 4 Sr (1 at 3.15, 1 at 3.23 and 2 at 3.32 Å)", "Ge": "6 Pd (2 at 2.56 and 4 at 2.57 Å) and 6 Sr (2 at 3.56, 2 at 3.68 and 2 at 3.73 Å) [distorted icosahedron]"}, "lowest_mixture_of_other_formulas": [{"formula": "SrPd3Ge", "space_group": "I4_1md", "share_of_atoms": 0.625, "formation_energy_eV_per_atom": -0.696, "structure_is_by_analogy": true}, {"formula": "SrPdGe", "space_group": "P2_1/c", "share_of_atoms": 0.375, "formation_energy_eV_per_atom": -0.797, "structure_is_from": "Alexandria"}], "energy_above_that_mixture_meV_per_atom": 18}, "structure": {"origin_choice": 2, "cell": {"a": 4.374, "b": 6.926, "c": 5.772}, "sites": [["Sr", "2a", 0.25, 0.25, 0.1373], ["Pd", "4e", 0.25, 0.0538, 0.6287], ["Ge", "2b", 0.25, 0.75, 0.3763]], "relaxed_in": "r²SCAN", "before_relaxation": {"source": "a calculated one from the Alexandria database", "space_group": "Pmmn", "origin_choice": 2, "cell": {"a": 4.372, "b": 7.076, "c": 5.806}, "sites": [["Sr", "2a", 0.25, 0.25, 0.1371], ["Pd", "4e", 0.25, 0.0546, 0.6313], ["Ge", "2b", 0.25, 0.75, 0.382]]}}, "notes_on_the_results": {"notes": ["Another structure of this formula, one from Alexandria in space group Pnma, lies 12 meV per atom below the crystal. That structure has a formation energy of −0.728 eV per atom and 19.9 Å³ per atom, and is listed with 16 atoms in its primitive cell. On its own mesh of k-points, that structure's gap is zero in r²SCAN.", "No lower state came from starting with parallel spins."]}, "run_times": {"relaxation_and_ground_state": ["The learned potential PET-MAD, first guess at the structure, which DFT may not use (8 atoms): 13 s on 4 vCPUs (AMD EPYC).", "r²SCAN single point, 5 runs (8 atoms): from 11 s (48 k-points, spin-polarised) to 43 s (480 k-points) on 4 vCPUs (Intel Xeon), summing to 2.3 min.", "r²SCAN relaxation (8 atoms, 224 k-points, 5 steps): 7 s on 16 vCPUs (Intel Xeon).", "r²SCAN single point with band energies (8 atoms, 240 k-points, bands at 246 k-points): 10 s on 16 vCPUs (AMD EPYC).", "Together these used 15 vCPU-minutes."]}}